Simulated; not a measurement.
{"formula": "SrTiRuO6", "space_group": "P2", "property": "Bader charges", "method": {"name": "r²SCAN, with Bader's analysis of the density", "program": "our DFT code", "known_error": "In our tests on over 100 crystals, our DFT code's and VASP's mean charges of an element differed by 0.01 e in the median, and by about 0.3 e at most, in perchlorates, where our DFT code's match a calculation with all the electrons."}, "notes": ["Sites are numbered by element in the order of the structure's list, and are given only where an element's atoms differ by 0.05 e or more.", "A Bader charge is not an oxidation state: in a salt it's usually smaller, and in an alloy it also counts how the atoms share the space.", "Our own script averages the atoms' charges, and gives any maximum of the density on a bond between two like atoms of a non-metal or metalloid to those atoms.", "Electrons between the atoms, as in an electride, count as an atom's unless the density has a maximum there.", "The remaining notes are on the crystal's structure and ground state.", "Without a U, r²SCAN can turn an insulating oxide or halide with moments into a metal.", "r²SCAN can give a metal moments that are too large, or that the real one lacks, and can choose the wrong order."], "caution": "The crystal's structure or ground state is in some doubt; see the notes after the results.", "values": {"mean_charges_e": {"Sr": 1.71, "Ti": 2.32, "Ru": 2.27, "O": -1.05}, "charges_of_unlike_sites_e": {"Ru1": 2.19, "Ru2": 2.35, "O1": -1.09, "O2": -1.05, "O3": -0.99, "O4": -1.09, "O5": -1.08, "O6": -1.0}, "mean_basin_volumes_Å3": {"Sr": 17.6, "Ti": 6.9, "Ru": 9.4, "O": 14.8}}, "structure": {"cell": {"a": 5.117, "b": 8.967, "c": 5.34, "beta": 90.66}, "sites": [["Sr", "1a", 0, 0, 0], ["Sr", "1c", 0.5, 0.4799, 0], ["Ti", "1b", 0, 0.3413, 0.5], ["Ti", "1d", 0.5, 0.8119, 0.5], ["Ru", "1b", 0, 0.6648, 0.5], ["Ru", "1d", 0.5, 0.1499, 0.5], ["O", "2e", 0.1265, 0.4976, 0.3009], ["O", "2e", 0.1769, 0.8094, 0.3031], ["O", "2e", 0.2158, 0.1872, 0.2936], ["O", "2e", 0.2998, 0.2917, 0.704], ["O", "2e", 0.3159, 0.6785, 0.7043], ["O", "2e", 0.3799, 0.994, 0.6981]], "relaxed_in": "r²SCAN", "starting_structure": "a calculated one from the Alexandria database"}, "ground_state": {"method": "r²SCAN", "program": "our DFT code", "energy_above_hull_meV_per_atom": 72, "magnetic_order": "ferromagnetic", "kind_of_order_is_decided_in_this_method": false}, "notes_on_the_results": {"notes": ["The remaining notes are on the crystal's structure and ground state.", "The crystal's relaxation began in space group P312 with 9 atoms in the primitive cell, and didn't keep that symmetry.", "The magnetic order is undecided, since the lowest states are too close to rank with confidence.", "The ground state leaves out spin–orbit coupling, which is strong on Ru, and can change or remove the moments, and with them the order and any gap."]}, "run_times": {"this_property": ["Our DFT code, r²SCAN single point with Bader charges (36 atoms, 360 k-points, spin-polarised): 8.0 min on 16 vCPUs (AMD EPYC)."]}}